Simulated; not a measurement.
{"material": "amorphous Hf₅₂Si₃₂Sr₁₆ oxide", "family": "amorphous high-κ oxides", "design": {"base": "Hf", "second": "Si", "second_percent": 32, "third": "Sr", "third_percent": 16, "fourth": null, "fourth_percent": 0, "nitrogen": 0}, "nominal_atomic_percent": {"Hf": 18.31, "O": 64.79, "Si": 11.27, "Sr": 5.63}, "method": "One cell of this glass, which learned potentials quenched from the melt and DFT then relaxed. One cell's values scatter about the glass's. Springs kept the hot anions from pairing. So fast a quench leaves more disorder than a real glass has, and the composition may really crystallise or unmix. VASP then calculated the cells in r²SCAN+rVV10 at one k-point, without spin. A cell counts as relaxed if no force is over 0.15 eV/Å. A learned potential proposes how the ions follow a strain or a field, and directions in which it slides are pinned. That can leave one cell's modulus a fifth too high. The moduli are Voigt's averages, an upper bound. Neighbours are counted within 1.32 times the cation's usual distance to its three nearest anions, and their means are over the cations. The mean bond length averages each kind of bond's median. The formation energy is from the elements' crystals and molecules, whose runs had their own cutoff and k-meshes, with no correction. The electrons' responses are plain r²SCAN's. The spectrum is of independent electrons on a finer mesh, with the empty bands raised by HSE06's shift. Tauc's line is fitted where α is 30,000 to 200,000 per cm, and no gap is given where it ends well below the cells' lowest transitions. The index is at 633 nm, from ε∞ in a finite field, with that spectrum's dispersion.", "check_against_measurements": {"summary": "Against measurements on dense films and bulk glasses of oxides and oxynitrides, this method's mean error, and its root-mean-square error in a change, were: density 1% low and 5% (45 cases); Young's modulus 18% low and 21% (29 cases); index 1% high and 3% (34 cases); dielectric constant κ 3% low and 37% (76 cases); Tauc gap 13% low and 23% (31 cases, and 1 with no value). Over amorphous materials of all sorts, they were 1% high and 2% for 50 bond lengths, and 1% high and 13% for 53 coordination numbers. No formation energy or thermal conductivity was compared.", "properties": {"density": {"bar": "met", "least_change_taken_as_resolved": "12%"}, "Young's modulus": {"bar": "missed, with an error in a change of 21% (23% among films), against a bar of 11% and 64% for predicting no change", "least_change_taken_as_resolved": "26%"}, "refractive index": {"bar": "missed, with an error in a change of 4.1% among films, against a bar of 3.5% and 19% for predicting no change", "least_change_taken_as_resolved": "7%"}, "dielectric constant κ": {"bar": "missed, with an error in a change of 37% (45% among films), against a bar of 15% and 90% for predicting no change", "least_change_taken_as_resolved": "57%"}, "Tauc gap": {"bar": "missed, with an error in a change of 23%, against a bar of 9% and 39% for predicting no change", "least_change_taken_as_resolved": "26%"}, "mean bond length": {"bar": "missed, with an error in a change of 2.7% among films, against a bar of 2% and 22% for predicting no change", "least_change_taken_as_resolved": "4%"}, "mean coordination number": {"bar": "missed, with an error in a change of 13% (15% among films), against a bar of 10% and 69% for predicting no change", "least_change_taken_as_resolved": "17%"}}}, "atoms_in_the_cell": {"Hf": 18, "O": 63, "Si": 11, "Sr": 5}, "density_g_per_cm3": 6.464, "youngs_modulus_gpa": 85.965, "mean_coordination": 5.559, "mean_bond_length_angstrom": 2.084, "formation_energy_ev_per_atom": -3.432, "static_dielectric_constant": 12.337, "refractive_index": 1.854, "tauc_gap_ev": 5.794, "bulk_modulus_gpa": 72.249, "shear_modulus_gpa": 33.02, "electronic_dielectric_constant": 3.358, "hse06_gap_between_levels_at_gamma_ev": 5.42, "failures": [], "structure_from_the_learned_potential": {"cubic_cell_side_angstrom": 10.893, "positions_angstrom": {"Hf": [[5.544, 1.122, 3.695], [3.991, 8.278, 2.456], [6.802, 9.888, 1.352], [1.518, 8.624, 0.084], [0.694, 3.648, 7.397], [3.4, 3.405, 9.103], [2.197, 9.427, 5.447], [8.319, 1.795, 1.135], [6.327, 1.053, 9.186], [3.063, 2.089, 5.976], [6.039, 8.534, 8.769], [8.593, 8.096, 6.631], [6.315, 3.387, 6.711], [9.329, 9.99, 9.627], [0.14, 0.923, 4.734], [3.644, 0.387, 0.986], [3.85, 3.552, 1.807], [7.309, 7.416, 3.135]], "O": [[7.449, 3.228, 4.84], [2.37, 9.76, 7.668], [7.046, 0.912, 2.398], [3.384, 6.233, 2.941], [5.528, 0.111, 0.042], [7.435, 4.507, 8.259], [10.256, 8.154, 10.718], [3.48, 7.449, 0.478], [2.139, 4.6, 1.383], [7.426, 7.189, 8.107], [3.905, 1.641, 2.599], [1.101, 7.132, 1.52], [0.825, 5.4, 3.376], [8.769, 7.514, 4.701], [5.596, 3.335, 2.967], [2.851, 10.398, 10.073], [4.924, 10.242, 2.47], [2.655, 3.564, 4.331], [0.241, 10.384, 0.183], [2.534, 8.419, 3.857], [4.851, 5.129, 0.913], [8.408, 10.824, 0.413], [10.275, 2.037, 0.745], [7.767, 8.459, 10.524], [8.085, 3.563, 2.17], [5.946, 7.999, 1.713], [5.011, 2.067, 5.515], [2.631, 9.575, 1.542], [0.985, 2.057, 6.352], [9.461, 0.962, 5.94], [2.149, 7.576, 6.532], [6.427, 10.581, 4.74], [8.157, 9.148, 2.614], [2.261, 0.571, 4.885], [0.014, 2.951, 3.965], [8.595, 6.633, 1.476], [0.737, 4.81, 5.754], [1.728, 7.749, 9.234], [4.192, 9.704, 5.739], [1.326, 3.613, 9.289], [10.766, 0.356, 2.71], [7.289, 2.355, 10.486], [3.949, 2.566, 0.074], [5.593, 8.036, 4.269], [2.868, 3.802, 7.116], [5.569, 5.004, 6.196], [3.651, 5.297, 9.567], [9.701, 9.004, 7.9], [0.237, 9.801, 5.079], [4.912, 10.521, 8.428], [9.354, 6.15, 7.138], [5.248, 2.707, 8.412], [9.705, 0.825, 8.683], [7.488, 1.707, 7.548], [4.209, 7.928, 8.197], [7.141, 5.479, 3.588], [9.663, 3.169, 7.402], [8.931, 5.981, 9.881], [3.007, 1.376, 8.027], [7.358, 10.215, 8.887], [1.85, 1.397, 1.125], [6.61, 8.814, 6.62], [5.726, 6.887, 10.053]], "Si": [[1.93, 5.96, 2.288], [5.68, 9.307, 5.35], [9.113, 1.602, 7.385], [2.63, 8.109, 7.965], [8.297, 5.827, 8.324], [0.381, 0.798, 1.203], [1.107, 4.064, 4.327], [4.37, 6.256, 10.671], [7.046, 3.893, 3.405], [3.308, 10.775, 8.565], [8.874, 7.334, 0.053]], "Sr": [[6.964, 4.711, 10.87], [9.264, 4.98, 5.029], [10.509, 8.73, 3.042], [0.075, 4.283, 0.263], [3.603, 5.906, 5.464]]}}, "structure_relaxed_by_dft": {"cubic_cell_side_angstrom": 10.847, "positions_angstrom": {"Hf": [[5.547, 1.109, 3.706], [3.97, 8.245, 2.455], [6.775, 9.837, 1.344], [1.52, 8.617, 0.07], [0.69, 3.692, 7.356], [3.359, 3.377, 9.098], [2.169, 9.379, 5.431], [8.292, 1.78, 1.136], [6.292, 1.047, 9.143], [3.04, 2.082, 5.962], [6.028, 8.492, 8.737], [8.582, 8.056, 6.605], [6.292, 3.361, 6.695], [9.31, 9.962, 9.582], [0.132, 0.928, 4.704], [3.637, 0.385, 1.004], [3.795, 3.531, 1.851], [7.271, 7.38, 3.137]], "O": [[7.419, 3.175, 4.811], [2.344, 9.696, 7.638], [7.027, 0.899, 2.392], [3.362, 6.184, 2.92], [5.499, 0.083, 0.039], [7.417, 4.461, 8.257], [10.208, 8.145, 10.681], [3.471, 7.435, 0.476], [2.106, 4.588, 1.332], [7.415, 7.145, 8.074], [3.903, 1.618, 2.617], [1.099, 7.128, 1.493], [0.779, 5.385, 3.312], [8.743, 7.466, 4.68], [5.565, 3.32, 2.955], [2.832, 10.34, 10.04], [4.912, 10.187, 2.477], [2.66, 3.566, 4.237], [0.253, 10.375, 0.156], [2.509, 8.355, 3.851], [4.811, 5.098, 0.924], [8.382, 10.772, 0.41], [10.239, 2.056, 0.722], [7.717, 8.419, 10.479], [8.06, 3.559, 2.149], [5.918, 7.946, 1.713], [4.988, 2.059, 5.509], [2.603, 9.546, 1.566], [0.967, 2.083, 6.313], [9.401, 0.966, 5.895], [2.133, 7.516, 6.494], [6.441, 10.517, 4.73], [8.128, 9.106, 2.606], [2.229, 0.569, 4.866], [0.01, 2.937, 3.921], [8.565, 6.606, 1.49], [0.759, 4.812, 5.688], [1.701, 7.677, 9.195], [4.169, 9.701, 5.708], [1.306, 3.604, 9.258], [10.701, 0.362, 2.681], [7.239, 2.334, 10.453], [3.931, 2.543, 0.087], [5.547, 7.99, 4.267], [2.854, 3.797, 7.083], [5.623, 5.019, 6.171], [3.621, 5.277, 9.524], [9.688, 8.962, 7.873], [0.217, 9.751, 5.059], [4.883, 10.473, 8.39], [9.354, 6.108, 7.121], [5.206, 2.693, 8.373], [9.692, 0.839, 8.637], [7.458, 1.705, 7.527], [4.192, 7.879, 8.155], [7.105, 5.451, 3.59], [9.618, 3.184, 7.332], [8.909, 5.953, 9.855], [2.968, 1.364, 7.994], [7.339, 10.176, 8.846], [1.859, 1.417, 1.144], [6.587, 8.763, 6.608], [5.71, 6.842, 10.011]], "Si": [[1.909, 5.941, 2.248], [5.656, 9.264, 5.344], [9.083, 1.611, 7.343], [2.611, 8.039, 7.934], [8.279, 5.784, 8.296], [0.386, 0.823, 1.188], [1.105, 4.06, 4.264], [4.348, 6.226, 10.632], [7.017, 3.868, 3.386], [3.278, 10.716, 8.529], [8.836, 7.308, 0.063]], "Sr": [[6.919, 4.677, 10.831], [9.224, 4.954, 4.996], [10.469, 8.67, 3.019], [0.006, 4.32, 0.254], [3.64, 5.891, 5.439]]}}, "run_times": ["melt and quench on the learned potential PET-MAD-S 1.6 (with VASP's single points, to correct its pressure), 6 runs (97 to 99 atoms): 8,129 to 9,048 s each on 4 vCPUs (AMD EPYC).", "r²SCAN+rVV10 relaxation in VASP, 6 runs (97 to 99 atoms): 225 to 563 s each on 16 vCPUs (AMD EPYC, Intel Xeon).", "r²SCAN response to a field in VASP, 4 runs (97 to 99 atoms): 673 to 2,164 s each on 16 vCPUs (AMD EPYC, Intel Xeon).", "r²SCAN+rVV10 force constants in VASP, 4 runs (97 to 99 atoms): 729 to 1,320 s each on 16 vCPUs (AMD EPYC).", "r²SCAN+rVV10 elastic constants in VASP, 6 runs (97 to 99 atoms): 710 to 2,365 s each on 16 vCPUs (AMD EPYC, Intel Xeon).", "HSE06 levels in VASP, 4 runs (97 to 99 atoms): 121 to 251 s each on 16 vCPUs (AMD EPYC, Intel Xeon).", "r²SCAN optical spectrum in VASP, 4 runs (97 to 99 atoms): 687 to 1,044 s each on 16 vCPUs (AMD EPYC)."]}